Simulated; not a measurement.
{"formula": "NbMoNi6", "space_group": "Pmm2", "property": "plasma frequency and Fermi velocity", "method": {"name": "r²SCAN", "program": "The DFT code and BoltzTraP2 26.3.1", "known_error": "In our tests on 28 metals, its plasma frequencies missed the measured ones by 13% in the median and were mostly too high, most of all in the magnets Fe and FeSn, at 1.7 and 2.6 times the measured."}, "notes": ["BoltzTraP2 interpolated the bands from 888 irreducible k-points. The sums over the Fermi surface are at 300 K, without spin–orbit coupling. The plasma frequency is Drude's, unscreened. All electrons are taken to have one mean free path λ, which isn't calculated. Correlations that make electrons heavier are left out."], "values": {"plasma_frequency_eV": 3.2, "rms_fermi_velocity_1e5_m_per_s": 2.63, "resistivity_times_mean_free_path_1e-16_ohm_m2": 14.2, "lowest_plasma_frequency_eV": 2.16, "highest_plasma_frequency_eV": 4.36, "resistivity_times_mean_free_path_along_best_axis_1e-16_ohm_m2": 7.75, "resistivity_times_mean_free_path_along_worst_axis_1e-16_ohm_m2": 32.3}, "structure": {"cell": {"a": 4.212, "b": 5.018, "c": 4.46}, "sites": [["Nb", "1a", 0, 0, 0], ["Mo", "1d", 0.5, 0.5, 0.3044], ["Ni", "1b", 0, 0.5, 0.9856], ["Ni", "1c", 0.5, 0, 0.3333], ["Ni", "2g", 0, 0.2555, 0.4926], ["Ni", "2h", 0.5, 0.2546, 0.8105]], "relaxed_in": "r²SCAN", "starting_structure": "a calculated one from the Materials Project"}, "ground_state": {"method": "r²SCAN", "program": "dft", "energy_above_hull_meV_per_atom": 0, "magnetic_order": "none"}, "notes_on_the_results": {"notes": ["The plasma frequency is 4.36 eV along b, 2.64 along a and 2.16 along c, with a root mean square of 3.20. On their own k-mesh, these sums have 0.67 states per eV and atom at the Fermi level.", "The resistivity times λ is 7.75 × 10⁻¹⁶ Ω m² along b, 19.4 along a and 32.3 along c, with a harmonic mean of 14.2."]}, "run_times": {"this_property": ["r²SCAN single point with band energies (8 atoms, 490 k-points, bands at 144 k-points): 37 s on 4 vCPUs (AMD EPYC).", "r²SCAN single point with band energies, 4 runs (8 atoms, 490 k-points): from 13 s (bands at 360 k-points) to 24 s (bands at 888 k-points) on 16 vCPUs (AMD EPYC), summing to 69 s.", "BoltzTraP2, band interpolation and Boltzmann transport, 3 runs (8 atoms, 6 bands): from 5 s (144 irreducible k-points) to 9 s (888 irreducible k-points) on 4 vCPUs (AMD EPYC), summing to 19 s.", "Together these used 22 vCPU-minutes."]}}